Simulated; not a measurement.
{"formula": "La4P3", "space_group": "R-3m", "property": "electric field gradients and quadrupole couplings", "method": {"name": "r²SCAN+rVV10", "program": "dft", "known_error": "These runs use the DFT code's usual PAW data, as the ground state did."}, "notes": ["The gradients are for atoms at rest. Vzz is the tensor's principal value of largest size. A coupling is the size of eQVzz/h, for the isotope's tabulated quadrupole moment Q (Stone, IAEA, INDC(NDS)-0833, 2021). A site's number counts its element's sites in the structure's order.", "The remaining notes are on the crystal's structure and ground state.", "r²SCAN+rVV10 can give a metal moments that are too large, or that the real one lacks, and can choose the wrong order."], "caution": "Some of these results are doubtful; see the notes after them.", "values": {"sites": {"La1": {"Vzz_1e21_V_per_m2": -1.97, "asymmetry": 0.0, "Vzz_axis": "along c", "isotope": "139La", "quadrupole_coupling_size_MHz": 9.8, "highest_NQR_line_MHz": 2.1}, "La2": {"Vzz_1e21_V_per_m2": -0.46, "asymmetry": 0.0, "Vzz_axis": "along c", "isotope": "139La", "quadrupole_coupling_size_MHz": 2.28, "highest_NQR_line_MHz": 0.488}, "P1": {"Vzz_1e21_V_per_m2": 0.77, "asymmetry": 0.0}, "P2": {"Vzz_1e21_V_per_m2": 0.68, "asymmetry": 0.0}}}, "structure": {"cell": {"a": 4.235, "c": 41.511}, "sites": [["La", "6c", 0, 0, 0.1233], ["La", "6c", 0, 0, 0.3744], ["P", "3a", 0, 0, 0], ["P", "6c", 0, 0, 0.2479]], "relaxed_in": "r²SCAN+rVV10", "starting_structure": "a calculated one from the Alexandria database"}, "ground_state": {"method": "r²SCAN+rVV10", "program": "dft", "energy_above_hull_meV_per_atom": 37, "magnetic_order": "ferromagnetic"}, "notes_on_the_results": {"notes": ["At P1 and P2, a coarser mesh of k-points may change the gradient by up to a quarter, or by 0.04 × 10²¹ V/m² where it is small.", "The gradients are those of the magnetic state, whose order, uneven filling of the orbitals or slight distortion can give a site a gradient or an asymmetry that the structure's symmetry forbids. Where it makes a site's atoms differ, the largest is given. Vzz runs from −1.97 to −1.36 at La1, from −0.46 to −0.29 at La2 and from +0.43 to +0.68 at P2. An NQR line leaves out the hyperfine field of that order, which would split it.", "The remaining notes are on the crystal's structure and ground state.", "Another structure of this formula, one built by analogy in space group I-43d, lies 21 meV per atom below the crystal."]}, "run_times": {"this_property": ["r²SCAN+rVV10 single point with electric field gradients (7 atoms, 2,000 k-points, spin-polarised): 10 min on 4 vCPUs (Intel Xeon).", "r²SCAN+rVV10 single point with electric field gradients on a coarser k-mesh as a check (7 atoms, 1,024 k-points, spin-polarised): 4.6 min on 4 vCPUs (Intel Xeon).", "Together these used 60 vCPU-minutes."]}}